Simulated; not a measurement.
{"formula": "AgFe2I6Cl2", "space_group": "P-3", "property": "plasma frequency and Fermi velocity", "method": {"name": "r²SCAN+U+rVV10 (U = 2.5 eV on Fe)", "program": "The DFT code and BoltzTraP2 26.3.1", "known_error": "In our tests on 28 metals, its plasma frequencies missed the measured ones by 13% in the median and were mostly too high, most of all in the magnets Fe and FeSn, at 1.7 and 2.6 times the measured."}, "notes": ["BoltzTraP2 interpolated the bands from 266 irreducible k-points. The sums over the Fermi surface are at 300 K, without spin–orbit coupling. The plasma frequency is Drude's, unscreened. All electrons are taken to have one mean free path λ, which isn't calculated. Correlations that make electrons heavier are left out.", "These figures depend on the U, and this method can leave a real Mott insulator metallic.", "These are the figures of the magnetic order that is given, and can change much with that order.", "The remaining notes are on the crystal's structure and ground state.", "r²SCAN+U+rVV10 can choose the wrong magnetic order, or give one to a crystal that really has none."], "caution": "The crystal's structure or ground state is in some doubt; see the notes after the results.", "values": {"plasma_frequency_eV": 0.81, "rms_fermi_velocity_1e5_m_per_s": 1.57, "resistivity_times_mean_free_path_1e-16_ohm_m2": 134, "lowest_plasma_frequency_eV": 0.45, "highest_plasma_frequency_eV": 0.94, "resistivity_times_mean_free_path_along_best_axis_1e-16_ohm_m2": 104, "resistivity_times_mean_free_path_along_worst_axis_1e-16_ohm_m2": 307, "spin_polarisation_of_current_percent": 100}, "structure": {"cell": {"a": 7.066, "c": 9.573}, "sites": [["Ag", "1a", 0, 0, 0], ["Fe", "2d", "1/3", "2/3", 0.2722], ["I", "6g", 0.0137, 0.3399, 0.8173], ["Cl", "2d", "1/3", "2/3", 0.4968]], "relaxed_in": "r²SCAN+U+rVV10 (U = 2.5 eV on Fe)", "starting_structure": "a calculated one from the Alexandria database"}, "ground_state": {"method": "r²SCAN+U+rVV10", "program": "dft", "energy_above_hull_meV_per_atom": 170, "magnetic_order": "ferromagnetic", "kind_of_order_is_decided_in_this_method": false}, "notes_on_the_results": {"notes": ["The plasma frequency is 0.94 eV in the ab plane and 0.45 along c, with a root mean square of 0.81.", "The resistivity times λ is 104 × 10⁻¹⁶ Ω m² in the ab plane and 307 along c, with a harmonic mean of 134.", "The mean plasma frequency is 0.81 eV for the majority spin and 0.00 eV for the minority spin, which add in squares. In these sums the two spins have 0.38 and 0.00 states per eV and atom. With one relaxation time, the current's spin polarisation is 100%, in favour of the majority spin.", "The remaining notes are on the crystal's structure and ground state.", "The magnetic order is undecided, since the lowest states are too close to rank with confidence.", "The Fe ions lie on a symmetry axis and, by a rough count from the net moment, may have their d level partly filled. Uniform strains that split it led to no clearly lower state, but no run started from a Jahn–Teller distortion that alternates from ion to ion. So r²SCAN+U+rVV10 could have missed a gap that needs such a distortion, or an order of the orbitals or charges.", "The ground state's Fermi level lies about 0.2 eV below a gap of about 1.0 eV, with 1 hole between them for every 11 atoms.", "The crystal comes out as a metal with its U, which suits insulators: a U favours moments, and an order of charges or orbitals that would open a gap can be missed."]}, "run_times": {"this_property": ["r²SCAN+U+rVV10 single point with band energies, 5 runs (11 atoms, 294 k-points, spin-polarised): from 26 s (bands at 38 k-points) to 1.8 min (bands at 320 k-points) on 16 vCPUs (Intel Xeon), summing to 5.1 min.", "BoltzTraP2, band interpolation and Boltzmann transport, 3 runs (11 atoms, 7 bands): from 2 s (38 irreducible k-points) to 3 s (266 irreducible k-points) on 4 vCPUs (AMD EPYC), summing to 7 s.", "Together these used 82 vCPU-minutes."]}}